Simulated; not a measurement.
{"formula": "CdZn4Se4S", "space_group": "Imm2", "property": "point defect", "of": {"defect": "S on Se's site", "site": ["Se", "4d", 0, 0.105, 0.2758]}, "method": {"name": "r²SCAN supercell at one k-point, searched from several starting structures in PBEsol, corrected for its size, and set against HSE06's band edges", "program": "VASP 6.6.1, with our DFT code for the band edges and the permittivity, and pydefect 0.10.1 for the correction", "known_error": "This sort of defect wasn't checked systematically, but donors' levels deeper than 0.1 eV were 0.4 eV from measured ones on average, and anion vacancies' 0.6 eV; formation energies were 0.5 eV off for Schottky and Frenkel pairs, nearly all in halides, and a like calculation of neutral oxygen vacancies was 0.8 eV off."}, "notes": ["An electron that might trap itself beside it wasn't sought. Only the nearest neighbours are listed, so longer bonds may be left out.", "The remaining notes are on the crystal's structure and ground state.", "The gap in r²SCAN is typically 20 to 30% too narrow, by our tests."], "caution": "Some of these results are doubtful; see the notes after them.", "values": {"host_band_gap_eV": 2.3, "stable_charges": [0], "transition_levels": [], "formation_energy_with_fermi_level_at_valence_band_top_eV": {"0": 0.13}, "formation_energy_with_fermi_level_in_mid_gap_eV": 0.13, "growth_for_these_energies": {"favours_the_defect": "most", "chemical_potentials_from_elements_at_0_K_eV": {"S": -1.79, "Se": -1.53}, "in_equilibrium_with": ["the phases into which the crystal would decompose, in its place", "solid ZnS from the Materials Project", "solid ZnSe from the Materials Project"]}}, "structure": {"cell": {"a": 4.03, "b": 20.11, "c": 5.722}, "sites": [["Cd", "2a", 0, 0, 0], ["Zn", "4d", 0, 0.203, 0.0213], ["Zn", "4d", 0, 0.4007, 0.0198], ["Se", "4d", 0, 0.105, 0.2758], ["Se", "4d", 0, 0.3016, 0.2743], ["S", "2b", 0, 0.5, 0.2309]], "relaxed_in": "r²SCAN", "starting_structure": "a calculated one from the Materials Project"}, "ground_state": {"method": "r²SCAN", "program": "our DFT code", "energy_above_hull_meV_per_atom": 13, "magnetic_order": "none"}, "notes_on_the_results": {"notes": ["Charges from +2 to −2 were calculated, in a supercell of 50 atoms whose images lie 9.9 Å apart. There, at one mean-value k-point, away from Γ, VASP relaxed 18 defect structures with PBEsol, and then, with r²SCAN, the best at each charge that the defect held. A relaxation stops, often at its first step in the second functional, once it is predicted to gain under 4 meV more in the first or 8 meV in the second, and that gain is counted. One that runs out of steps may have up to 50 meV left. The size correction (after Kumagai and Oba) uses a static permittivity of 9.5. Of two sites it is on the one that is lowest at a charge of 0, by 0.01 eV in PBEsol. Its other charges were started only there, and on another site its levels may differ.", "Aligned by the mean electrostatic potential, HSE06's valence-band top lies 0.34 eV below r²SCAN's, and its conduction-band bottom 0.21 eV above r²SCAN's, whose gap is 1.75 eV with the supercell's settings. Unless it is said below, a deep level stays put while those edges move, so its depth changes by that edge's shift.", "The defect is neutral at every Fermi level, with no level in the gap.", "At a charge of 0, it has 3 Zn at 2.35 Å and 1 Cd at 2.56 Å, where Se had 3 Zn at 2.45 Å and 1 Cd at 2.64 Å.", "These energies put the crystal 13 meV per atom above its competing phases of other formulas, which is within the functional's error, so it is taken as level with them, which narrows the chemical potentials' range or fixes them.", "With the Fermi level at the valence-band top, the formation energy is 1.48 eV at a charge of +2. By these runs that charge is never stable, and in a larger cell the defect may not keep it."]}, "run_times": {"this_property": ["Our DFT code, r²SCAN single point (10 atoms, 40 k-points): 6 s on 4 vCPUs (AMD EPYC 9R45).", "Our DFT code, HSE06 single point (10 atoms, 48 k-points): 54 s on 16 vCPUs (Intel Xeon).", "Our DFT code, r²SCAN single point with band energies (10 atoms, 100 k-points, bands at 4 k-points): 33 s on 4 vCPUs (Intel Xeon Platinum 8259CL).", "Our DFT code, r²SCAN DFPT Γ-point phonons, permittivity and Born charges with their ground state (10 atoms, 60 k-points, 405-point k-mesh for the density and further k-points of its own for the field's response): 6.5 min on 4 vCPUs (Intel Xeon 6975P-C).", "pydefect, finite-size charge corrections, 15 runs: 2 to 3 s each on 4 vCPUs (AMD EPYC), summing to 34 s.", "Its runs, timed or not, include those on the perfect crystal, and any on an element, but not those behind its hull of competing phases."]}}